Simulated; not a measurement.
{"formula": "Sc5Co2Cu", "space_group": "I4/mcm", "property": "plasma frequency and Fermi velocity", "method": {"name": "r²SCAN", "program": "The DFT code and BoltzTraP2 26.3.1", "known_error": "In our tests on 28 metals, its plasma frequencies missed the measured ones by 13% in the median and were mostly too high, most of all in the magnets Fe and FeSn, at 1.7 and 2.6 times the measured."}, "notes": ["BoltzTraP2 interpolated the bands from 1195 irreducible k-points. The sums over the Fermi surface are at 300 K, without spin–orbit coupling. The plasma frequency is Drude's, unscreened. All electrons are taken to have one mean free path λ, which isn't calculated. Correlations that make electrons heavier are left out.", "These are the figures of the magnetic order that is given, and can change much with that order.", "The remaining notes are on the crystal's structure and ground state.", "r²SCAN puts the magnetic metals Cr, Fe and Co too low in energy beside many of their compounds, so one that has been made can seem unstable, most of all where that element is among its competing phases."], "caution": "The crystal's structure or ground state is in some doubt; see the notes after the results.", "values": {"plasma_frequency_eV": 2.13, "rms_fermi_velocity_1e5_m_per_s": 1.95, "resistivity_times_mean_free_path_1e-16_ohm_m2": 22.7, "lowest_plasma_frequency_eV": 2.06, "highest_plasma_frequency_eV": 2.17, "resistivity_times_mean_free_path_along_best_axis_1e-16_ohm_m2": 22.1, "resistivity_times_mean_free_path_along_worst_axis_1e-16_ohm_m2": 23.8, "spin_polarisation_of_current_percent": 19}, "structure": {"cell": {"a": 7.094, "c": 11.634}, "sites": [["Sc", "4c", 0, 0, 0], ["Sc", "16l", 0.1587, 0.6587, 0.1399], ["Co", "8h", 0.3633, 0.8633, 0], ["Cu", "4a", 0, 0, 0.25]], "relaxed_in": "r²SCAN", "starting_structure": "a calculated one from the Alexandria database"}, "ground_state": {"method": "r²SCAN", "program": "dft", "energy_above_hull_meV_per_atom": 72, "magnetic_order": "ferromagnetic"}, "notes_on_the_results": {"notes": ["The plasma frequency is 2.17 eV in the ab plane and 2.06 along c, with a root mean square of 2.13.", "The resistivity times λ is 22.1 × 10⁻¹⁶ Ω m² in the ab plane and 23.8 along c, with a harmonic mean of 22.7.", "The mean plasma frequency is 1.64 eV for the majority spin and 1.36 eV for the minority spin, which add in squares. In these sums the two spins have 0.39 and 0.44 states per eV and atom, with root-mean-square velocities of 2.19 and 1.71 × 10⁵ m/s. With one relaxation time, the current's spin polarisation is 19%, in favour of the majority spin.", "The remaining notes are on the crystal's structure and ground state.", "DFT often gives a metal weak moments that the real one lacks, so this one's may not be real."]}, "run_times": {"this_property": ["r²SCAN single point with band energies, 12 runs (16 atoms, 300 k-points, spin-polarised): from 45 s (bands at 30 k-points) to 2.7 min (bands at 398 k-points) on 16 vCPUs, summing to 19 min.", "BoltzTraP2, band interpolation and Boltzmann transport, 5 runs (16 atoms): from 5 s (20 bands, 30 irreducible k-points) to 15 s (22 bands, 1,195 irreducible k-points) on 4 vCPUs (AMD EPYC), summing to 40 s.", "Together these used 5.0 vCPU-hours."]}}